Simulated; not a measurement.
{"formula": "SrV4O8", "space_group": "C2/m", "property": "effective masses", "method": {"name": "r²SCAN+U without spin–orbit coupling or phonons, as the bare bands' conductivity masses, averaged over each edge's carriers at 300 K", "program": "The DFT code and BoltzTraP2 26.3.1"}, "notes": ["A carrier's mass is the harmonic mean over directions.", "The distance to the next band is the least at one k-point, among the states within 0.1 eV of the edge.", "A density-of-states mass is that of one band with both spins which would hold as many carriers.", "The moments are held in their order, which a real crystal may have lost at 300 K. Another order, even of nearly the same energy, can halve or double a heavy mass.", "Values are capped at 50 mₑ. A heavier mass is only rough, and the interpolation's noise can make it far too light.", "These masses can depend strongly on the U, and with the same U two codes differed by a quarter in one of our tests. Real carriers in such a crystal may hop as small polarons, which are left out.", "Coordinates of k are in the reciprocal axes of the conventional cell.", "The remaining notes are on the crystal's structure and ground state.", "In our tests on oxides, the gap in r²SCAN with a U missed measured ones by 0.5 eV on average, and was about as often too wide as too narrow.", "r²SCAN+U can choose the wrong magnetic order, or give one to a crystal that really has none."], "caution": "Some of these results are doubtful; see the notes after them.", "values": {"electron_mass_mₑ": 3.8, "electron_masses_by_direction_mₑ": {"along a": 2.0, "along b": 3.5, "normal to the ab plane": "over 50"}, "electron_density_of_states_mass_mₑ": 5.6, "effective_density_of_conduction_states_at_300_K_per_cm3": 3.3e+20, "conduction_bottom_at": "near k = (0, 0.43, 0)", "distance_to_the_next_conduction_band_of_its_spin_eV": 0.15, "distance_to_the_conduction_bottom_of_the_other_spin_eV": 0.73, "hole_mass_mₑ": 2.1, "hole_masses_by_direction_mₑ": {"along a": 0.92, "along b": 3.2, "normal to the ab plane": 28}, "hole_density_of_states_mass_mₑ": 2.0, "effective_density_of_valence_states_at_300_K_per_cm3": 7.3e+19, "valence_top_at": "zone-boundary point k = (1, 0, −1)", "distance_to_the_next_valence_band_of_its_spin_eV": 0.25, "distance_to_the_valence_top_of_the_other_spin_eV": 2.43}, "structure": {"cell": {"a": 10.041, "b": 5.935, "c": 7.797, "beta": 130.36}, "sites": [["Sr", "2a", 0, 0, 0], ["V", "4h", 0, 0.2411, 0.5], ["V", "4i", 0.2768, 0, 0.5356], ["O", "4i", 0.0113, 0, 0.3363], ["O", "4i", 0.5048, 0, 0.6776], ["O", "8j", 0.2409, 0.2434, 0.326]], "relaxed_in": "r²SCAN+U (U = 1 eV on V)", "starting_structure": "a calculated one from the Alexandria database"}, "ground_state": {"method": "r²SCAN+U", "program": "dft", "energy_above_hull_meV_per_atom": 86, "magnetic_order": "ferromagnetic", "kind_of_order_is_decided_in_this_method": false}, "notes_on_the_results": {"notes": ["Electrons, whose edge lies at a point near k = (0, 0.43, 0): 2.01 mₑ along a, 3.47 along b and 87 normal to the ab plane, with a harmonic mean of 3.77. Their density-of-states mass, that of one band with both spins which would hold as many carriers as all their valleys do, is 5.60 mₑ. At the edge's own wavevector, the next band of its spin lies 0.40 eV higher. Among the states within 0.1 eV of the edge, that vertical distance falls to about 0.15 eV. The other spin's edge lies about 0.73 eV higher.", "HSE06 puts the conduction bottom at zone-boundary point k = (1, 0, −1), so the electrons' masses may differ from these.", "The gap of these bands, 0.48 eV, is well under HSE06's, 1.75, but HSE06 can overstate the gaps of such compounds, so either may be the nearer.", "The real crystal may be a metal, without these band edges.", "The remaining notes are on the crystal's structure and ground state.", "The magnetic order is undecided, since the lowest states are too close to rank with confidence."], "on_the_method": {"known_error": "We have no test on magnets or on bands as narrow as its electrons', whose masses depend strongly on the functional and the U, and whose real carriers often hop as small polarons."}}, "run_times": {"this_property": ["r²SCAN+U single point with band energies, 5 runs (13 atoms, 256 k-points, spin-polarised): from 16 s (bands at 88 k-points) to 1.7 min (bands at 320 k-points) on 16 vCPUs, summing to 3.4 min.", "BoltzTraP2, band interpolation and Boltzmann transport (13 atoms, 8 bands, 595 irreducible k-points): 10 s on 4 vCPUs (Intel Xeon).", "Together these used 56 vCPU-minutes."]}}